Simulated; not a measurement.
{"formula": "ErPO4", "space_group": "I4_1/amd", "property": "the optical frequencies, with the atoms that move in each", "method": {"name": "lattice dynamics at Γ, starting from the crystal as relaxed in r²SCAN", "program": "our DFT code", "run_in": "r²SCAN", "as_run": ["Our DFT code calculated the vibrations at Γ by perturbation theory in r²SCAN, for the relaxed crystal."], "in_general": "The harmonic frequencies at the zone centre of the primitive cell are calculated in the ground state's own method and magnetic order, for a metal or an insulator. They leave out the longitudinal shift, anharmonicity and the rest of the zone, so they can't show that a crystal is stable. Against 15 or more crystals' measurements, r²SCAN's and HSE06's highest frequency was typically 2 or 3% off, more if soft. Our DFT code gives the force constants, or VASP the forces on displaced atoms, from which our own scripts take them. The scripts impose the crystal's symmetry and the acoustic sum rule, and find the modes.", "caveats": ["Our PAW files hold the 4f electrons of Er in the core, as those of a trivalent ion, so its 4f moments and levels are left out unless a method treats that shell by name."]}, "notes": ["Our DFT code calculated the vibrations at Γ by perturbation theory in r²SCAN, for the relaxed crystal."], "structure": {"origin_choice": 2, "cell": {"a": 6.835, "c": 5.971}, "sites": [["Er", "4a", 0, 0.75, 0.125], ["P", "4b", 0, 0.25, 0.375], ["O", "16h", 0, 0.0741, 0.2138]], "relaxed_in": "r²SCAN", "starting_structure": "a measured one from the Crystallography Open Database"}, "values": {"lowest_optical_vibration_at_Γ_in_cm⁻¹": 119, "highest_vibration_at_Γ_without_the_longitudinal_shift_in_cm⁻¹": 1065}, "notes_on_the_results": {"notes": ["Optical vibrations at Γ in cm⁻¹, each with the element that has the largest share of its kinetic energy: 119 (100% O), 134 (×2, 78% Er), 142 (95% Er), 187 (×2, 76% O), 203 (×2, 49% O), 239 (100% O), 267 (55% O), 301 (×2, 73% O), 312 (66% O), 327 (100% O), 341 (×2, 96% O), 418 (100% O), 485 (100% O), 513 (×2, 71% O), 559 (100% O), 575 (×2, 78% O), 631 (66% O), 656 (70% O), 988 (100% O), 992 (×2, 59% O), 1003 (100% O), 1024 (×2, 59% O), 1064 (55% O), 1065 (61% O). In a polar crystal these are the transverse frequencies.", "Each element's frequency in cm⁻¹, if one of its atoms moved in every primitive cell, all in step, with the other atoms held, as a root mean square over sites and directions: Er 155, P 737 and O 599. The root mean square of all the frequencies at Γ, with the three acoustic ones as zero, is 578 cm⁻¹."]}, "run_times": {"this_calculation": ["Our DFT code, r²SCAN DFPT Γ-point phonons with their ground state (12 atoms, 4×4×4 k-mesh): 54 s on 16 vCPUs (Intel Xeon)."]}}